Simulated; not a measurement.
{"step": "Ir(EtCp)(chd)* → Ir(cyclo[C(CHCH3)CHCHCHCH])(chd)* + H*", "covered_by": "O*, 8 in the cell, or 5.0 a nm²", "abbreviations": {"EtCp": "ethylcyclopentadienyl, C7H9", "chd": "1,3-cyclohexadiene, C6H8"}, "face": "Ir(111)", "about": "Part of a network of reactions for the thermal atomic layer deposition of Ir on itself. The slab was cut from the crystal at rev-vdW-DF2's lattice (a = 3.859 Å), and is 11.1 Å thick, with its lowest 67% of atoms held. In rev-vdW-DF2's tests of this slab with Cl, CO and an adatom, a finer k-mesh than the energies' moved an energy of adsorption by up to 0.02 eV (1.0%), a wider cell (where the site was the same) by 0.05 eV (2.3%), and more held layers by 0.06 eV (2.9%), where the percentages are of those energies' mean size.", "method": "Plane-wave PAW DFT in our DFT code. rev-vdW-DF2 made the structures and vibrations, from starts that learned potentials proposed, and r²SCAN+rVV10, optB88-vdW and RPBE are single points on those structures. optB88-vdW is close kin to rev-vdW-DF2, so their agreement shows little. RPBE has no dispersion, so it binds large fragments too weakly, to the slab and to each other. A star marks what is adsorbed. Energies are electronic, with no zero-point energy unless they say so. PET-MAD ran with D3 dispersion. The slab is Ir150, with its lowest 100 atoms held, in a cell of 1.61 nm² by 32.5 Å, with a dipole correction. Its k-mesh is 2×2 shifted for structures and 3×3 shifted for energies, which are extrapolated from a Gaussian smearing of 0.2 eV. Each energy had a search for lower electronic states. rev-vdW-DF2's also tested for a magnet, and the other methods have spin only where it found one. In a bond or a structure the slab's atoms are marked (s) and the layer's (l), and z is from the slab's highest atom under the layer alone. Atoms count as bonded within 1.22 times the sum of their covalent radii plus 0.1 Å, and hollows of different stacking aren't told apart. Wavenumbers are with the slab held still, so by the reduced mass the stretch of a bond to one of its atoms is too low, by up to about half where that atom is much the lighter. The layer is held still too, so the stretch of a heavy atom's bond to one of its light atoms can be several times too low. The layer's copies are spectators, and whatever the equation names is added to them. Every structure has that same count, which stay whole on the slab but are arranged anew, and its energy is taken against the layer alone, as its own search arranged it, which needn't be the lowest way. What is added can squeeze the spectators into the rest of a small cell, which can cost more than on a wide face at this coverage. Only a metal atom that is added, bare or in a complex, may bond to spectators, and not if one of its ligands is their like. Any other bond to one counts as another species, and so as another step. Whether such a layer would form, or last at a process's temperature, isn't tested here. Each reactant and product is at its lowest found, in a cell of its own with the whole layer. But Ir(EtCp)(chd)* was sought by landing the free molecule, so a lower form may lie behind a barrier. A path may pass through such a form, and the values still count from the given one.", "the_layer_alone_in_rev-vdW-DF2": {"copies_by_their_bonds": {"O to 3 Ir": 8}}, "search": "The learned potential PET-MAD began 18 scans and 40 guesses with the bonds half made, tried tops in 64 further arrangements of the spectators, and refined the lowest. DFT tried 3 of its lowest paths, and a lower one may exist. Moves between sites, of the spectators too, are taken to be faster than the step.", "known_errors": ["Against 15 barriers of small molecules on Ru, Rh, Ir and NiAl, derived from measurements (three are those of functionals that match molecular beams, one of them RPBE), the mean absolute error was 0.41 eV (46% of the mean size) in rev-vdW-DF2, 0.50 (55%) in r²SCAN+rVV10, 0.35 (39%) in optB88-vdW and 0.16 (18%) in RPBE. On average rev-vdW-DF2 put the 7 from the gas 0.56 eV (77%) too low, the 5 splittings on the surface 0.29 eV (31%) too low and the 3 recombinations 0.28 eV (22%) too high. In rev-vdW-DF2, 29 differences between them of over 0.2 eV (0.87 on average) were 58% off, and 86% had the right sign. So rev-vdW-DF2 missed our pass mark (0.2 eV and 25%, with differences under 50% off and 85% right in sign). RPBE met it. Trends between faces are barely tested. No measured case had a halogen, a precursor or a large ligand, or was on Mo or a silicide.", "In all 26 whole reactions that were checked against tabulated enthalpies (of metal halides, carbonyls and RuO₄), all four methods put the way from the gaseous precursor to the film too far uphill, by a mean 1.6 to 1.9 eV a molecule (47% to 57% of the mean size). Their spread doesn't show this error, and how it's shared among the steps is unknown.", "That check is of clean faces. Among spectators only two values were checked, water's binding among O on Ru and CO's barrier to burning among O on Rh (with 0.44 of a layer, against the measured 0.5), and the mean absolute error was 0.18 eV (20% of the mean size) in rev-vdW-DF2, 0.33 (37%) in r²SCAN+rVV10, 0.18 (21%) in optB88-vdW and 0.27 (30%) in RPBE. These are too few for a pass.", "A lower arrangement may exist. A fragment that is no step's reactant has seldom had such a start.", "Of 161 random states and tops on covered faces, a search twice as long from another seed found one lower by over 0.1 eV for 29 (18%), by 1.12 eV at most, and only a higher one for 25. It found one for 1 of the 2 that had none.", "In 14 random cases with no spin in the narrower cells, VASP's r²SCAN+rVV10 gave the saddles' heights over their two ends within 0.008 eV of this program's on average (1.0% of their mean size), and 0.04 eV at worst."], "outcome": "The top is a saddle that was converged on DFT's forces, with a negative curvature along its mode. DFT relaxations from its two sides gave the structures before and after it. Those could stop at 0.05 eV/Å, so either may be a shelf and no true minimum.", "top_above_the_reactants_eV": {"covered": {"rev-vdW-DF2": 0.65, "r²SCAN+rVV10": 0.49, "optB88-vdW": 0.79, "RPBE": 1.15, "range": "0.66 eV, 86% of their mean size (0.30 eV without RPBE)"}, "clean": {"rev-vdW-DF2": 0.61, "r²SCAN+rVV10": 0.62, "optB88-vdW": 0.73, "RPBE": 0.77}}, "top_above_the_free_molecule_eV": {"covered": {"rev-vdW-DF2": -0.67, "r²SCAN+rVV10": -1.13, "optB88-vdW": -0.68, "RPBE": 1.36, "range": "2.49 eV, 259% of their mean size (0.46 eV without RPBE)", "signs": "differ, but only by RPBE's"}, "clean": {"rev-vdW-DF2": -0.68, "r²SCAN+rVV10": -1.09, "optB88-vdW": -0.66, "RPBE": 1.32}}, "rise_of_the_top_from_the_clean_face_eV": {"rev-vdW-DF2": 0.01, "r²SCAN+rVV10": -0.05, "optB88-vdW": -0.02, "RPBE": 0.04, "range": "0.09 eV, of values near zero (0.06 eV without RPBE)", "signs": "differ, but only by RPBE's"}, "rates": {"about": "By transition-state theory, at kT/h over the highest in free energy of the top and the two sides, with no tunnelling, diffusion or count of equivalent paths. Where two fragments meet, a constant is per site, and is to be multiplied by both coverages. The adsorbate's atoms vibrate harmonically on a rigid slab, with imaginary modes and those under 50 cm⁻¹ raised to that, which understates the entropy of what is loosely bound. They leave out the layer's own vibrations and the entropy of its arrangements. The products apart have no energy here, so no rise to them is counted.", "°C": [200, 300, 400], "forward": {"rev-vdW-DF2_zero_point_change_to_the_top_eV": -0.17, "rev-vdW-DF2_prefactor_over_the_top_at_300_°C_per_s": "1.8e+12", "log10_rate_constant_per_s": {"rev-vdW-DF2": [7.1, 8.0, 8.7], "r²SCAN+rVV10": [8.8, 9.4, 9.9], "optB88-vdW": [5.5, 6.8, 7.7], "RPBE": [1.7, 3.6, 5.0], "range": [7.1, 5.8, 4.9], "range_without_RPBE": [3.3, 2.6, 2.2]}}, "from_the_gas": {"about": "Of an ideal gas that is trapped at every collision, and then either leaves or takes this step, on 15 sites a nm². It assumes a free way to where the path begins, which may be a ready hole in the layer, so the real chance may be orders of magnitude lower.", "collisions_per_site_and_s_at_10_Pa": [4200.0, 3800.0, 3500.0], "log10_chance_per_collision_if_the_way_in_is_free": {"rev-vdW-DF2": [0.0, 0.0, -0.1], "r²SCAN+rVV10": [0.0, 0.0, 0.0], "optB88-vdW": [0.0, 0.0, -0.1], "RPBE": [-19.0, -16.5, -14.7], "range": [19.0, 16.5, 14.7], "range_without_RPBE": [0.0, 0.0, 0.1]}}}, "in_rev-vdW-DF2": {"apart": {"Ir(EtCp)(chd)*": "C to 1 Ir", "H*": "H to 1 Ir"}, "along_the_path": {"before": {"eV_against_the_top_on_the_structures_mesh": -0.54, "parting_C6–H8_Å": 1.14, "bonded": "no bond to the slab"}, "top": {"eV_against_the_top_on_the_structures_mesh": 0.0, "parting_C6–H8_Å": 1.5, "bonded": "C to 1 Ir (×2); H to 1 Ir"}, "after": {"eV_against_the_top_on_the_structures_mesh": -0.56, "parting_C6–H8_Å": 2.35, "bonded": "C to 1 Ir (×2); H to 3 Ir"}}, "at_the_top": {"bonds_to_the_slab_Å": {"C6–Ir(s)": [2.4], "H8–Ir(s)": [1.65], "C10–Ir(s)": [2.31]}, "own_bonds_Å": {"C2–C6": 1.53, "Ir1–C9": 2.26, "C6–C9": 1.48, "Ir1–C10": 2.42, "C9–C10": 1.48, "Ir1–C12": 2.25, "C10–C12": 1.46, "Ir1–C14": 2.19, "C12–C14": 1.43, "Ir1–C16": 2.23, "C9–C16": 1.44, "C14–C16": 1.45, "Ir1–C18": 2.14, "Ir1–C20": 2.12, "C18–C20": 1.43, "Ir1–C22": 2.12, "C20–C22": 1.45, "C22–C24": 1.51, "C24–C27": 1.54, "Ir1–C30": 2.18, "C18–C30": 1.44, "C27–C30": 1.52}, "bader_charge_e": 0.41, "bader_charges_e": {"Ir1": 0.5, "C2": 0.02, "C6": -0.07, "C9": -0.08, "C10": -0.15, "C12": -0.09, "C14": -0.09, "C16": -0.11, "C18": -0.1, "C20": -0.1, "C22": -0.06, "C24": 0.06, "C27": 0.06, "C30": -0.09}, "work_function_eV": {"the_layer_alone": 6.11, "with_it": 4.38}, "wavenumbers_cm-1": "811i 25 34 46 58 64 74 88 123 131 158 168 235 238 266 288 307 326 359 369 409 420 438 490 512 524 564 594 614 637 785 793 814 821 830 836 842 858 867 879 892 896 937 943 978 990 993 1001 1007 1019 1029 1047 1050 1087 1094 1125 1153 1167 1207 1224 1239 1260 1299 1315 1318 1342 1355 1357 1381 1394 1408 1414 1432 1434 1438 1450 1939 2910 2923 2933 2962 2981 2996 3014 3019 3037 3037 3042 3078 3098 3133 3141 3150", "to_the_nearest_spectators_Å": ["H11–O(l) 2.39", "H7–O(l) 2.45", "H5–O(l) 2.91"], "structure_Å": "Ir1 0.00 0.00 4.52; C2 3.50 -0.19 3.25; H3 3.70 0.86 2.97; H4 3.18 -0.21 4.31; H5 4.44 -0.74 3.15; C6 2.39 -0.80 2.39; H7 2.32 -1.88 2.53; H8 3.42 -0.64 1.31; C9 1.07 -0.14 2.54; C10 -0.23 -0.77 2.24; H11 -0.39 -1.85 2.37; C12 -1.24 0.20 2.65; H13 -2.32 0.01 2.67; C14 -0.60 1.43 2.98; H15 -1.09 2.37 3.20; C16 0.83 1.24 2.87; H17 1.58 2.01 3.02; C18 -0.22 -1.35 6.17; H19 -0.58 -2.37 5.99; C20 -1.12 -0.25 6.31; H21 -2.20 -0.38 6.30; C22 -0.45 1.04 6.32; H23 -1.09 1.91 6.20; C24 0.80 1.26 7.14; H25 1.29 2.18 6.80; H26 0.51 1.44 8.19; C27 1.75 0.05 7.02; H28 2.73 0.37 6.65; H29 1.92 -0.42 8.00; C30 1.17 -0.99 6.07; H31 1.86 -1.78 5.76; Ir(s) 2.44 -0.78 -0.01; Ir(s) -0.31 -0.78 -0.07; O(l) -0.37 -3.96 1.25; O(l) 2.50 -3.97 1.25; O(l) 6.47 -1.61 1.25"}}, "notes": ["In RPBE the reactant lies above the free molecule at this structure, so barriers and rates from that state mean little there."], "doubts": ["The barrier to getting through the layer from the gas has no estimate here, and may be what limits this step.", "Some of these results are doubtful; see the notes after them."], "notes_on_the_results": {"doubts": ["In rev-vdW-DF2 1 of 5 starts of Ir(EtCp)(chd)* didn't stay as they were. The lowest of those became IrH(cyclo[CCHCH2CH2CHCH])(EtCp)*, 0.15 eV below the given state, which may be short-lived."]}, "run_times": ["a search for a fragment's layers with the learned potential PET-MAD (179 atoms): 2,130 s on 16 vCPUs (AMD EPYC).", "anneals by molecular dynamics, and relaxations with a learned potential, and not DFT (158 atoms): 141 s on one shared H100.", "relaxations with a learned potential, and not DFT (158 atoms): 1 s on one shared H100.", "rev-vdW-DF2 relaxation of a slab in our DFT code, 4 runs (158 atoms): 162 to 243 s each on 16 vCPUs (AMD EPYC).", "a run of our DFT code that needed more memory, 3 runs (158 to 189 atoms): 204 to 495 s each on 16 vCPUs (AMD EPYC).", "rev-vdW-DF2 single point on a slab in our DFT code, with a search for lower electronic states, 3 runs (158 to 189 atoms): 683 to 892 s each on 32 vCPUs (AMD EPYC).", "a search for a fragment's poses with the learned potential PET-MAD (181 atoms): 1,815 s on 16 vCPUs (AMD EPYC).", "a search for a step's saddles with the learned potential PET-MAD, 2 runs (181 to 189 atoms): 2,364 to 4,076 s each on 16 vCPUs (AMD EPYC, Intel Xeon).", "a search for a fragment's poses among spectators with the learned potential PET-MAD (189 atoms): 1,048 s on 16 vCPUs (AMD EPYC).", "rev-vdW-DF2 search for a saddle and its ends in our DFT code, with the learned potential PET-MAD choosing the steps (189 atoms): 7,428 s on 16 vCPUs (Intel Xeon).", "r²SCAN+rVV10 single point on a slab in our DFT code, with a search for lower electronic states, 2 runs (158 to 189 atoms): 733 to 1,199 s each on 16 vCPUs (AMD EPYC).", "optB88-vdW single point on a slab in our DFT code, with a search for lower electronic states, 2 runs (158 to 189 atoms): 217 to 532 s each on 16 vCPUs (AMD EPYC, Intel Xeon).", "RPBE single point on a slab in our DFT code, with a search for lower electronic states, 2 runs (158 to 189 atoms): 166 to 1,232 s each on 16 vCPUs (AMD EPYC, Intel Xeon).", "rev-vdW-DF2 single point on a slab in our DFT code, with a search for lower electronic states (158 atoms): 92 s on 16 vCPUs (AMD EPYC).", "rev-vdW-DF2 force constants of an adsorbate by finite differences in our DFT code, 6 runs (189 atoms): 1,975 to 3,997 s each on 16 vCPUs (AMD EPYC, Intel Xeon)."]}